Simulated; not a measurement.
{"formula": "BaVO2(PO4)", "space_group": "P2_1/c", "property": "Seebeck coefficient against doping and temperature", "of": {"carriers": "electrons"}, "method": {"name": "Boltzmann equation at a constant relaxation time, on r²SCAN's bands with spin–orbit coupling", "program": "The DFT code and BoltzTraP2 26.3.1", "known_error": "In our only tests with gaps over 1 eV in r²SCAN, on three oxides and TiCoSb, whose gaps reach 2.2 eV, it fell short of all 14 measured coefficients, typically by a third. Our checks add no k-points between the lines that a note describes, so a value can occasionally be off by several times what they show, above all where many bands cross near an edge, as in a supercell."}, "notes": ["Each mass is that of one parabolic band with as many electrons and the same conductivity or Seebeck coefficient.", "The values without an axis are for grains of all orientations side by side. In so low a symmetry the axes are the conductivity's principal ones, which are found anew at each doping and temperature.", "While one sign of carrier conducts, the coefficient depends on how the relaxation time changes with energy, and not on its length. The second set of values has scattering in proportion to the density of states, which in doped crystals missed measurements by more, nearly always falling short, and sometimes had the wrong sign.", "The highest power factor is sought among the dopings of 10¹⁷ to 10²¹ per cm³ that give the coefficient the carriers' own sign, and leave the Fermi level within 0.5 eV of the gap.", "Doping only moves the Fermi level in the static crystal's bands, which is crude at 10²¹ per cm³. Phonon drag and polarons are left out, and whether the crystal can be so doped or so heated isn't calculated.", "The remaining notes are on the crystal's structure and ground state.", "In our tests on thirteen oxides of pentavalent V, the gap in r²SCAN was from 13% narrower than the measured one to 30% wider, and more often wider."], "caution": "Some of these results are doubtful; see the notes after them.", "values": {"net_doping_per_cm3": [1e+18, 1e+19, 1e+20, 1e+21], "seebeck_coefficient_microvolt_per_K": {"300 K": [-728, -529, -331, -135], "600 K": [-766, -567, -368, -164], "900 K": [-782, -584, -385, -180]}, "seebeck_coefficient_with_scattering_by_density_of_states_microvolt_per_K": {"300 K": [-692, -494, -296, -101], "600 K": [-748, -549, -350, -149], "900 K": [-771, -572, -373, -170]}, "seebeck_coefficient_by_axis_microvolt_per_K": {"best conducting": {"300 K": [null, null, null, null], "600 K": [null, null, null, null], "900 K": [null, null, null, null]}, "second": {"300 K": [-712, -513, -315, -118], "600 K": [-754, -555, -356, -153], "900 K": [-774, -576, -377, -174]}, "third": {"300 K": [-755, -556, -358, -160], "600 K": [-782, -583, -384, -179], "900 K": [-792, -594, -395, -190]}}, "conductivity_over_relaxation_time_1e18_per_ohm_m_s": {"300 K": [0.0022, 0.022, 0.21, null], "600 K": [null, null, null, null], "900 K": [null, null, null, null]}, "conductivity_over_relaxation_time_by_axis_1e18_per_ohm_m_s": {"best conducting": {"300 K": [null, null, null, null], "600 K": [null, null, null, null], "900 K": [null, null, null, null]}, "second": {"300 K": [0.0026, 0.026, 0.25, 1.9], "600 K": [0.0012, 0.012, 0.12, 1.0], "900 K": [0.00076, 0.0076, 0.075, 0.65]}, "third": {"300 K": [0.0012, 0.012, 0.12, 1.1], "600 K": [0.00079, 0.0079, 0.078, 0.7], "900 K": [0.00054, 0.0053, 0.053, 0.48]}}, "fermi_level_above_the_conduction_band_bottom_eV": {"300 K": [-0.17, -0.11, -0.05, 0.02], "600 K": [-0.4, -0.28, -0.16, -0.03], "900 K": [-0.63, -0.45, -0.27, -0.09]}, "conductivity_mass_in_electron_masses": {"300 K": [13, 13, 13, null], "600 K": [null, null, null, null], "900 K": [null, null, null, null]}, "seebeck_mass_in_electron_masses": {"300 K": [6.1, 6.1, 6.1, 5.3], "600 K": [4.1, 4.1, 4.1, 3.5], "900 K": [3.1, 3.1, 3.1, 2.7]}, "highest_power_factor_over_relaxation_time_1e10_W_per_m_K2_s": {"300 K": null, "600 K": null, "900 K": null}, "doping_at_that_power_factor_per_cm3": {"300 K": null, "600 K": null, "900 K": null}, "seebeck_coefficient_at_that_power_factor_microvolt_per_K": {"300 K": null, "600 K": null, "900 K": null}, "gap_of_these_bands_eV": 2.8}, "structure": {"cell": {"a": 5.704, "b": 10.027, "c": 8.69, "beta": 91.11}, "sites": [["Ba", "4e", 0.1497, 0.1903, 0.0865], ["V", "4e", 0.3442, 0.5875, 0.0849], ["P", "4e", 0.3474, 0.6163, 0.7201], ["O", "4e", 0.0975, 0.6296, 0.1601], ["O", "4e", 0.1289, 0.5859, 0.6255], ["O", "4e", 0.2845, 0.6689, 0.884], ["O", "4e", 0.311, 0.0675, 0.516], ["O", "4e", 0.4862, 0.0181, 0.2339], ["O", "4e", 0.4936, 0.2238, 0.8515]], "relaxed_in": "r²SCAN", "starting_structure": "a measured one from the Crystallography Open Database"}, "ground_state": {"method": "r²SCAN", "program": "dft", "energy_above_hull_meV_per_atom": 0, "magnetic_order": "none"}, "notes_on_the_results": {"notes": ["The electrons are so heavy that they may hop rather than move in bands, which the calculation assumes.", "The bands have a gap of 2.80 eV, against a gap of 2.80 eV without spin–orbit coupling.", "Within 0.3 eV of their bottom, the conduction bands have minima at the zone-boundary point k = (0.5, 0, 0) (one valley), at the zone-boundary point k = (0.5, 0.5, −0.5) (one valley, 0.05 eV higher), at the zone-boundary point k = (0.5, 0, 0) (one valley, 0.20 eV higher) and at the zone-boundary point k = (0.5, 0.5, −0.5) (one valley, 0.23 eV higher). Here k is in the reciprocal axes of the conventional cell. Valleys with a barrier of under 15 meV between them count as one. Where two bands cross, the interpolation can make the crossing look like a valley.", "The sums count the calculated bands' states within 1.2 eV of the band edges, with BoltzTraP2's limit on the Fermi function's argument (fd._FD_XMAX) set to 60. For the second set, our script finds the mean squared velocity at each energy in bins of 0.005 meV, on up to eight randomly shifted k-meshes.", "BoltzTraP2 interpolated the bands from 105 k-points that symmetry leaves distinct, and misses further points near the edges by about 2 meV. The crystal's lattice planes lie up to 10.0 Å apart, so each k-point near a band edge was put on a line of 12 across the zone, at right angles to those planes. As a check, the sums were repeated with lines of half as many, and with a Fourier series that is smoother from one line to the next, each time with other random shifts. That changes the given tables of Seebeck coefficients and conductivities by 5% or less, with a coefficient's size taken as at least 86 μV/K and at most 500. Any that it changes by over 5%, or doesn't give, is null, as is an axis's coefficient wherever its conductivity is. So is any mass or power factor that rests on one, or itself changes by over 10%, or whose best doping isn't settled."]}, "run_times": {"this_property": ["r²SCAN+SOC single point with band energies, 2 runs (36 atoms, 24 k-points): 50 s (bands at 30 k-points) and 62 s (bands at 40 k-points) on 16 vCPUs (AMD EPYC).", "r²SCAN+SOC single point with band energies (36 atoms, 24 k-points, bands at 81 k-points): 3.8 min on 16 vCPUs (Intel Xeon).", "BoltzTraP2, band interpolation and Boltzmann transport, 3 runs (36 atoms, 28 bands): from 19 s (105 irreducible k-points) to 22 s (60 irreducible k-points) on 4 vCPUs (AMD EPYC), summing to 63 s.", "BoltzTraP2, band interpolation and search for valleys (36 atoms, 28 bands, 30 irreducible k-points): 2 s on 4 vCPUs (AMD EPYC).", "Together these used 96 vCPU-minutes."]}}